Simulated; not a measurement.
{"formula": "Y3MgC3", "space_group": "Pmma", "property": "optical response and colour of a metal", "method": {"name": "r²SCAN+rVV10", "program": "dft", "known_error": "In our tests on 21 metals, its reflectance near 633 nm missed the measured one by 4 percentage points in the median, but by 19 to 28 in copper, TiN and AuAl₂, and in an earlier test by 38 in VN."}, "notes": ["The spectrum is that of independent particles, without local fields or spin–orbit coupling. The free electrons' damping isn't calculated, but taken as 0.1 eV. The transitions between bands are smeared by 0.1 eV, and their lifetimes, which would smooth peaks and dips, are left out.", "A reflectance is a flat surface's at normal incidence, and the colour is that of its mirror reflection in daylight. They and ε are means over polarisations. The film is free-standing and has that mean ε, and the sunlight is AM1.5G. The sphere is far smaller than the wavelength, and a value for a range is a mean over photon energy. The dip is the lowest clear local minimum from 390 to 750 nm, and its place is only rough.", "Local fields would change ε most for light polarised perpendicular to its layers.", "The lowest plasmon is taken as the first energy at which ε₁ rises through zero with an ε₂ under 2, or under 5 if that zero is sharp. The strongest peak of energy loss can lie far higher. Over 8 eV ε₁ often grazes zero, so the plasmon can be many eV wide, and another zero could have counted. Its energy hasn't been tested against measurement."], "structure": {"cell": {"a": 7.051, "b": 3.556, "c": 10.636}, "sites": [["Y", "2e", 0.25, 0, 0.0376], ["Y", "4j", 0.0129, 0.5, 0.2809], ["Mg", "2e", 0.25, 0, 0.4894], ["C", "2e", 0.25, 0, 0.2786], ["C", "4j", 0.0079, 0.5, 0.9383]], "relaxed_in": "r²SCAN+rVV10", "starting_structure": "a guess, made by putting other elements into another crystal's structure, and relaxing or resizing it with learned potentials"}, "values": {"unscreened_plasma_energy_of_free_electrons_eV": 2.56, "least_unscreened_plasma_energy_over_polarisations_eV": 1.88, "polarisation_of_plasmon_and_onset": "along b", "lowest_plasmon_eV": 13.84, "interband_onset_eV": null, "reflectance_percent": {"450 nm": 36, "550 nm": 31, "633 nm": 35, "650 nm": 37}, "permittivity_at_633_nm": {"ε1": 0.96, "ε2": 7.5}, "dip_in_reflectance": {"wavelength_nm": 550, "reflectance_percent": 31}, "interband_ε2": {"0.5 eV": 40, "0.75 eV": 27, "1 eV": 21, "1.25 eV": 15, "1.5 eV": 11, "2 eV": 7.3, "3 eV": 8.6, "5 eV": 5.2}, "colour_CIELAB": {"L*": 63, "a*": 5, "b*": -4, "C*": 6}, "sunlight_absorbed_by_an_opaque_piece_percent": 55, "daylight_through_a_10_nm_film_percent": 50, "width_of_hyperbolic_range_eV": 0.0, "absorption_of_a_small_sphere_in_water_um2_per_um3": {"400 to 700 nm": 21, "700 to 1350 nm": 11}, "mean_interband_ε2_from_800_to_2500_nm": 22}, "ground_state": {"method": "r²SCAN+rVV10", "program": "dft", "energy_above_hull_meV_per_atom": 0, "magnetic_order": "none"}, "notes_on_the_results": {"notes": ["The free electrons' plasma energy is 2.56 eV (2.4 along a, 3.2 along b and 1.9 along c). The plasmon is given for light polarised along b, where the crystal conducts best. That polarisation's ε₁ first rises through zero at 2.04 eV, but with an ε₂ of 7.8 that is too damped to count as a plasmon. The lowest zero that is sharp, or has little loss, is the plasmon at 13.84 eV.", "Up to 8 eV, the mean ε₂ of the transitions between bands has a local peak of 8.8 at 2.8 eV. For light polarised along b, the ε₂ of the transitions between bands is already over 1 at 0.3 eV, the lowest energy that is looked at, so no onset is given. A clear window, in which it stays under 1 just above the plasmon, is looked for only where the plasmon lies under 5 eV.", "At 633 nm, by axis, ε is 0.99 + 6.5i along a, −0.43 + 7.8i along b and 2.3 + 8.4i along c. Depending on the polarisation, it reflects 32% along a, 39% along b and 35% along c, a contrast of 7 points.", "The absorption of a small sphere of it in water has no strong, clear peak between 0.5 and 5 eV, but rises to 63 μm² per μm³ by 5 eV. The sphere's plasmon needs ε₁ near −3.5 and a small ε₂.", "From 5.69 eV to 7.61 eV, ε₁ is negative for one polarisation and positive for another, and that is the widest of several such stretches. But to count as hyperbolic it has to be larger in size than ε₂ in both, and no such range is 0.05 eV wide. Within that stretch it comes nearest at 6.60 eV, where ε is 0.73 + 3.5i along a, 0.49 + 4.0i along b and −1.7 + 4.5i along c."]}, "run_times": {"this_property": ["r²SCAN+rVV10 single point with independent-particle optics (14 atoms, 216 k-points, 108-point k-mesh for the optics, 165 bands, k·p interpolation between the k-points): 50 s on 16 vCPUs (AMD EPYC)."]}}